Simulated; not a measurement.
{"formula": "Mg2TaN3", "space_group": "C2/m", "property": "point defect", "of": {"defect": "interstitial N"}, "method": {"name": "HSE06 supercell at one k-point, with the atoms held where r²SCAN left them after a search in PBEsol, and corrected for its size", "program": "VASP 6.6.1, with our DFT code for the band gap and the permittivities, and pydefect 0.10.1 for the correction", "known_error": "This sort of defect wasn't checked systematically, but donors' levels deeper than 0.1 eV were 0.3 eV from measured ones on average, and anion vacancies' 0.5 eV."}, "notes": ["Charges from +5 to −3 were calculated, in a supercell of 96 atoms whose images lie 10.7 Å apart. There, at one mean-value k-point, away from Γ, VASP relaxed 30 defect structures with PBEsol, and then, with r²SCAN, the best at each charge that the defect held. A relaxation stops, often at its first step in the second functional, once it is predicted to gain under 4 meV more in the first or 8 meV in the second, and that gain is counted. One that runs out of steps may have up to 50 meV left. The size correction (after Kumagai and Oba) uses a static permittivity of 22 to 81 by axis.", "Each charge's spin was chosen at a k-point that splits degenerate levels, and in PBEsol unless another came close there, so a higher one may be the true one. Only its likeliest places were calculated, so a lower one may have been missed. Only the nearest neighbours are listed, so longer bonds may be left out.", "The remaining notes are on the crystal's structure and ground state.", "The gap in r²SCAN is typically 20 to 30% too narrow, by our tests."], "caution": "Some of these results are doubtful; see the notes after them.", "values": {"host_band_gap_eV": 2.13, "stable_charges": null, "transition_levels": [{"charges": "+5/+2", "above_valence_band_eV": null, "below_conduction_band_eV": null}, {"charges": "+2/+1", "above_valence_band_eV": 0.65, "below_conduction_band_eV": 1.48}, {"charges": "+1/-1", "above_valence_band_eV": 1.28, "below_conduction_band_eV": 0.85}]}, "structure": {"cell": {"a": 5.35, "b": 9.251, "c": 5.351, "beta": 109.64}, "sites": [["Mg", "2a", 0, 0, 0], ["Mg", "2d", 0, 0.5, 0.5], ["Mg", "4g", 0, 0.3372, 0], ["Ta", "4h", 0, 0.168, 0.5], ["N", "4i", 0.2308, 0, 0.7377], ["N", "8j", 0.2479, 0.1743, 0.2672]], "relaxed_in": "r²SCAN", "starting_structure": "a guess, made by putting other elements into another crystal's structure, and relaxing or resizing it with learned potentials"}, "ground_state": {"method": "r²SCAN", "program": "our DFT code", "energy_above_hull_meV_per_atom": 0, "magnetic_order": "none"}, "notes_on_the_results": {"notes": ["VASP then ran HSE06 on seven of the defect's structures and on the perfect cell, with the atoms held. Those are the states that were stable in r²SCAN or might become so, and the hybrid hasn't tested any other charge. The valence-band top is the perfect cell's highest level, moved by r²SCAN's step from its k-point to the true top, and the gap of 2.1 eV is HSE06's by our DFT code. These values leave out spin–orbit coupling, which narrows the ground state's gap by 0.03 eV.", "The study in r²SCAN has these doubts. The closed shell at a charge of +3 came out unstable beside a stable open one, from whose structure it wasn't started. So a lower form or spin of it may have been missed, and its energy and levels aren't settled. The hybrid ran only on its structures, so a level beside a charge of +3 isn't settled here either.", "As the Fermi level rises through the gap, the defect's charge seems to go from +5 to +2, then +1, then −1. (+5/+2) isn't settled, and came out 0.58 eV above the valence-band top and 1.56 eV below the conduction-band bottom. It takes more than one electron at once (negative U), and there the charge +4 lies 0.43 eV higher and +3 lies 0.18 eV higher. (+2/+1) lies 0.65 eV above the valence-band top and 1.48 eV below the conduction-band bottom. (+1/−1) lies 1.28 eV above the valence-band top and 0.85 eV below the conduction-band bottom. It takes more than one electron at once (negative U), and there the charge 0 lies 0.20 eV higher.", "Counting from the valence-band top, the study from r²SCAN's energies, in the same gap, has (+5/+2) at 0.51 eV; (+2/+1) at 0.80 eV; (+1/−1) at 1.35 eV. Not all of that study's levels are settled.", "At a charge of −1, it has 1 N at 1.37 Å. At a charge of +1, with two unpaired electrons and 74% of the atoms' spin on two N, it has 1 N at 1.26 Å. At a charge of +2, with one unpaired electron and 73% of the atoms' spin on two N, it has 1 N at 1.20 Å. At a charge of +5, it has 3 N at 1.36 to 1.40 Å.", "At a charge of +3, HSE06 leaves a force of 1.5 eV/Å, net of any in the perfect cell, on an atom of a localised state that misses being stable by 0.18 eV, so that state might gain up to some tenths of an eV by relaxing.", "At a charge of +5 the correction for the cell's size is 0.9 eV. It takes the charge as a point, and hasn't been tested here at so high a charge, so what rests on that state is less sure than usual."]}, "run_times": {"this_property": ["Our DFT code, r²SCAN single point (12 atoms, 84 k-points): 6 s on 4 vCPUs (AMD EPYC).", "Our DFT code, HSE06 single point with band energies (12 atoms, 84 k-points, bands at 2 k-points): 51 s on 16 vCPUs (AMD EPYC).", "Our DFT code, r²SCAN single point with band energies (12 atoms, 180 k-points, bands at 4 k-points): 6 s on 4 vCPUs (AMD EPYC).", "Our DFT code, r²SCAN DFPT Γ-point phonons, permittivity and Born charges with their ground state (12 atoms, 5×5×5 k-mesh, further k-points of its own for the field's response): 26 s on 16 vCPUs (AMD EPYC).", "pydefect, finite-size charge corrections, 40 runs: 2 to 4 s each on 4 vCPUs, summing to 1.8 min.", "Its runs, timed or not, include those on the perfect crystal, and the semilocal search for the defect's structures."]}}